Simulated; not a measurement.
{"formula": "Zn2TeS", "space_group": "Cm", "property": "elastic stiffness", "method": {"name": "r²SCAN, from the stresses under strains of about 1% with the atoms relaxed, at 0 K", "program": "dft", "known_error": "In our tests of r²SCAN on semiconductors and insulators without moments, the bulk modulus was typically 6% from the measured one (167 crystals), and the shear modulus 4%, mostly too high (57)."}, "notes": ["The constants are the independent ones, in Voigt's notation, with x along a and y in the plane of a and b.", "The first three moduli are a polycrystal's, as Hill's means of Reuss's and Voigt's bounds, and they give the sound speeds and the Debye temperature. The hydrostatic bulk modulus is a single crystal's, in the limit of zero pressure. The minimum conductivity is Cahill's estimate of what vibrations alone would carry in the same solid fully disordered, at high temperature, and isn't the crystal's.", "An elastically stable crystal can still have unstable vibrations.", "The values leave out spin–orbit coupling.", "The remaining notes are on the crystal's structure and ground state.", "The gap in r²SCAN is typically 20 to 30% too narrow, by our tests."], "structure": {"cell": {"a": 13.464, "b": 4.078, "c": 7.037, "beta": 100.39}, "sites": [["Zn", "2a", 0, 0, 0], ["Zn", "2a", 0.2278, 0, 0.748], ["Zn", "2a", 0.4718, 0, 0.4433], ["Zn", "2a", 0.7437, 0, 0.2031], ["Te", "2a", 0.4256, 0, 0.7915], ["Te", "2a", 0.6692, 0, 0.5256], ["S", "2a", 0.1784, 0, 0.0482], ["S", "2a", 0.921, 0, 0.275]], "relaxed_in": "r²SCAN", "starting_structure": "a calculated one from the Alexandria database"}, "values": {"bulk_modulus_GPa": 61.3, "shear_modulus_GPa": 29.7, "young_modulus_GPa": 76.8, "poisson_ratio": 0.29, "elastically_stable": true, "elastic_constants_GPa": {"C11": 115, "C12": 30.3, "C13": 39.9, "C22": 108, "C23": 44.8, "C33": 98.0, "C44": 36.0, "C55": 31.2, "C66": 23.1, "C15": 2.9, "C25": 8.2, "C35": -12.8, "C46": 8.3}, "density_g_per_cm3": 5.08, "hydrostatic_bulk_modulus_GPa": 61.3, "bulk_modulus_bounds_GPa": [61.3, 61.3], "shear_modulus_bounds_GPa": [27.6, 31.8], "universal_anisotropy_index": 0.76, "bulk_over_shear_modulus": 2.06, "young_moduli_along_x_y_z_GPa": [95.7, 80.6, 63.7], "linear_compressibilities_along_x_y_z_per_TPa": [5.31, 5.37, 5.64], "longitudinal_sound_speed_km_per_s": 4.46, "transverse_sound_speed_km_per_s": 2.42, "mean_sound_speed_km_per_s": 2.7, "debye_temperature_K": 280, "minimum_lattice_thermal_conductivity_W_per_m_K": 0.63}, "ground_state": {"method": "r²SCAN", "program": "dft", "energy_above_hull_meV_per_atom": 50, "magnetic_order": "none"}, "run_times": {"this_property": ["r²SCAN relaxation in a fixed cell for the elastic constants, 8 runs (8 atoms, 96 k-points, 4 steps): 10 to 18 s each on 16 vCPUs (AMD EPYC), summing to 1.9 min."]}}